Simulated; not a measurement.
{"formula": "Zr2Si", "space_group": "I4/mcm", "property": "phonon spectrum", "method": {"name": "harmonic phonons by finite displacements in r²SCAN", "program": "The DFT code for the forces and phonopy 4.13 for the interpolation, with our own scripts for the force constants and sums", "known_error": "In our tests on crystals that r²SCAN makes metals without moments, the entropy at 298 K was typically 2% from the measured one and at worst 13% too low (13 crystals), the highest optical frequency at Γ, without any longitudinal shift, typically 4% and at worst 14% (14), and the zone's boundary wasn't tested."}, "notes": ["The force constants are from frozen waves at 4 distinct wavevectors, on a superlattice that is at least 10 Å across.", "The electrons are smeared by 0.15 eV, which weakens any anomaly that comes from the Fermi surface.", "The sums over the modes are given whether or not the crystal survives to each temperature, and leave out anharmonicity, thermal expansion and the electrons' part.", "The k-points can move a metal's low modes far: in our tests a denser mesh raised one by half in one metal, and made a large imaginary one real in another.", "An instability that the Fermi surface causes between the calculated wavevectors could be missed, as could a weak one to a uniform strain.", "The Debye temperature is that of a Debye spectrum with the same mean frequency, and can lie far from the usual one, which rests on the sound waves.", "The dispersion's lines are in the reciprocal axes of the conventional cell, and run from Γ up to the wave that doubles the primitive cell. A point with * is interpolated, which is least sure for the lowest branches, and can make a real mode imaginary.", "Wavevectors q are in the reciprocal axes of the conventional cell."], "structure": {"cell": {"a": 6.628, "c": 5.298}, "sites": [["Zr", "8h", 0.1576, 0.6576, 0], ["Si", "4a", 0, 0, 0.25]], "relaxed_in": "r²SCAN", "starting_structure": "a measured one from the Crystallography Open Database"}, "values": {"has_imaginary_modes": false, "highest_frequency_cm-1": 340, "optical_frequencies_at_gamma_cm-1": [151, 151, 154, 155, 155, 169, 178, 198, 203, 260, 312, 328, 328, 339, 339], "frequencies_at_zone_boundary_cm-1": {"q = (1/2, 1/2, 0)": [107, 124, 125, 136, 161, 161, 165, 168, 175, 180, 197, 200, 250, 302, 309, 323, 328, 334], "q = (1/2, 0, 1/2)": [125, 125, 140, 140, 164, 164, 176, 176, 187, 187, 192, 192, 300, 300, 331, 331, 333, 333], "q = (0, 0, 1)": [142, 142, 154, 154, 156, 163, 171, 187, 187, 195, 200, 200, 246, 284, 313, 313, 323, 323]}, "dispersion_cm-1": {"(ζ, 0, 0)": {"ζ = 0": [0, 0, 0, 151, 151, 154, 155, 155, 169, 178, 198, 203, 260, 312, 328, 328, 339, 339], "ζ = 1/4*": [47, 61, 79, 150, 153, 154, 156, 164, 168, 178, 196, 201, 257, 309, 326, 327, 336, 336], "ζ = 1/2*": [90, 112, 143, 153, 154, 156, 158, 170, 177, 180, 194, 195, 253, 301, 320, 323, 330, 330], "ζ = 3/4*": [124, 144, 148, 152, 159, 163, 172, 180, 184, 191, 192, 197, 248, 290, 315, 316, 325, 325], "ζ = 1": [142, 142, 154, 154, 156, 163, 171, 187, 187, 195, 200, 200, 246, 284, 313, 313, 323, 323]}, "(ζ, ζ, 0)": {"ζ = 0": [0, 0, 0, 151, 151, 154, 155, 155, 169, 178, 198, 203, 260, 312, 328, 328, 339, 339], "ζ = 1/8*": [33, 43, 57, 147, 153, 156, 156, 159, 168, 178, 197, 202, 258, 311, 326, 328, 337, 338], "ζ = 1/4*": [64, 82, 106, 142, 149, 161, 163, 165, 169, 179, 194, 200, 256, 307, 320, 329, 331, 337], "ζ = 3/8*": [91, 111, 133, 143, 143, 162, 165, 166, 178, 180, 193, 200, 252, 304, 313, 325, 329, 335], "ζ = 1/2": [107, 124, 125, 136, 161, 161, 165, 168, 175, 180, 197, 200, 250, 302, 309, 323, 328, 334]}, "(0, 0, ζ)": {"ζ = 0": [0, 0, 0, 151, 151, 154, 155, 155, 169, 178, 198, 203, 260, 312, 328, 328, 339, 339], "ζ = 1/4*": [68, 68, 92, 150, 150, 162, 162, 166, 167, 189, 191, 203, 276, 315, 329, 329, 340, 340], "ζ = 1/2*": [123, 123, 150, 152, 152, 168, 168, 170, 176, 182, 200, 202, 296, 308, 327, 327, 338, 338], "ζ = 3/4*": [141, 141, 160, 160, 161, 169, 170, 175, 175, 192, 197, 200, 274, 293, 318, 318, 329, 329], "ζ = 1": [142, 142, 154, 154, 156, 163, 171, 187, 187, 195, 200, 200, 246, 284, 313, 313, 323, 323]}}, "density_of_states": {"bin_width_cm-1": 20, "percent_of_modes": [0, 0, 0, 1, 2, 3, 6, 16, 18, 20, 1, 0, 1, 2, 3, 7, 20]}, "mean_frequency_cm-1": 212, "mean_frequency_by_element_cm-1": {"Zr": 169, "Si": 297}, "debye_temperature_of_the_mean_frequency_K": 407, "widest_gap_cm-1": 43, "branch_groups": [{"branches": 12, "range_cm-1": [0, 203], "kinetic_energy_percent": {"Zr": 95}}, {"branches": 6, "range_cm-1": [246, 340], "kinetic_energy_percent": {"Si": 89, "Zr": 11}}], "zero_point_energy_meV_per_atom": 39.4, "vibrational_free_energy_meV_per_atom": {"50 K": 39, "100 K": 37, "200 K": 24, "298 K": 0, "600 K": -114, "1000 K": -324}, "vibrational_entropy_J_per_K_mol_atoms": {"50 K": 1.3, "100 K": 6.9, "200 K": 18.7, "298 K": 27.3, "600 K": 43.9, "1000 K": 56.4}, "isochoric_heat_capacity_J_per_K_mol_atoms": {"50 K": 4.0, "100 K": 12.7, "200 K": 20.4, "298 K": 22.7, "600 K": 24.3, "1000 K": 24.7}, "isochoric_specific_heat_at_298_K_J_per_g_K": 0.323, "mean_on_site_force_constant_N_per_m": {"Zr": 165, "Si": 152}, "rms_displacement_along_one_axis_at_298_K_Å": {"Zr": 0.061, "Si": 0.067}, "rms_displacement_along_one_axis_at_0_K_Å": {"Zr": 0.034, "Si": 0.047}, "rms_displacement_by_axis_at_298_K_Å": {"Zr": {"c": 0.061, "perpendicular to c": 0.061}, "Si": {"c": 0.07, "perpendicular to c": 0.066}}}, "ground_state": {"method": "r²SCAN", "program": "dft", "energy_above_hull_meV_per_atom": 0, "magnetic_order": "none"}, "notes_on_the_results": {"notes": ["The zone's boundary is listed only where a wave doubles the cell. The softest mode there has 77% of its kinetic energy on Zr and 23% on Si, and moves the atoms mostly perpendicular to c."]}, "run_times": {"this_property": ["r²SCAN single point (6 atoms, 768 k-points): 13 s on 4 vCPUs (AMD EPYC).", "r²SCAN single point, 14 runs: from 14 s (6 atoms, 768 k-points) to 52 s (12 atoms, 384 k-points) on 16 vCPUs, summing to 7.5 min.", "phonopy, phonon spectrum and thermal properties from given force constants (6 atoms): 2 s on 4 vCPUs (AMD EPYC).", "phonopy, phonon density of states from given force constants (6 atoms): 1 s on 4 vCPUs (AMD EPYC).", "phonopy, phonon dispersion from given force constants (6 atoms): 2 s on 4 vCPUs (AMD EPYC).", "Together these used 2.0 vCPU-hours."]}}